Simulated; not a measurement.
{"formula": "NdOs4P12", "space_group": "Im-3", "property": "Bader charges", "method": {"name": "r²SCAN, with Bader's analysis of the density", "program": "our DFT code", "known_error": "In our tests on ten compounds of lanthanides with 4f in the core, our DFT code's charge on the lanthanide was 0.03 to 0.08 e higher than VASP's, and no other element's differed by more."}, "notes": ["A Bader charge is not an oxidation state: in a salt it's usually smaller, and in an alloy it also counts how the atoms share the space.", "Our own script averages the atoms' charges, and gives any maximum of the density on a bond between two like atoms of a non-metal or metalloid to those atoms.", "Electrons between the atoms, as in an electride, count as an atom's unless the density has a maximum there.", "The values leave out spin–orbit coupling.", "The remaining notes are on the crystal's structure and ground state.", "Nd is calculated as trivalent, with its 4f electrons held in the core, so their moment and levels are left out. Its PAW file is pslibrary's, regenerated with an added f projector that was set by agreement with VASP.", "The ground state's values with spin–orbit coupling are our DFT code's without it, plus the changes that VASP finds in r²SCAN, since our DFT code can't add it with our PAW files that hold 4f electrons in the core."], "values": {"mean_charges_e": {"Nd": 1.8, "Os": 0.02, "P": -0.16}, "mean_basin_volumes_Å3": {"Nd": 17.7, "Os": 16.5, "P": 15.2}}, "structure": {"cell": {"a": 8.099}, "sites": [["Nd", "2a", 0, 0, 0], ["Os", "8c", 0.25, 0.25, 0.25], ["P", "24g", 0, 0.1431, 0.357]], "relaxed_in": "r²SCAN", "starting_structure": "a calculated one from the Materials Project"}, "ground_state": {"method": "r²SCAN", "program": "our DFT code", "energy_above_hull_meV_per_atom": 15, "magnetic_order_without_4f_moments": "none"}, "run_times": {"this_property": ["Our DFT code, r²SCAN single point with Bader charges (17 atoms, 7×7×7 k-mesh): 34 s on 4 vCPUs (AMD EPYC)."]}}